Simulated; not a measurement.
{"formula": "K2MnV4O12", "space_group": "P2_1/c", "property": "Bader charges", "method": {"name": "r²SCAN+U (U = 1.7 eV on Mn and 1 eV on V), with Bader's analysis of the density", "program": "our DFT code", "known_error": "In our tests on over 100 crystals, our DFT code's and VASP's mean charges of an element differed by 0.01 e in the median, and by about 0.3 e at most, in perchlorates, where our DFT code's match a calculation with all the electrons."}, "notes": ["Sites are numbered by element in the order of the structure's list, and are given only where an element's atoms differ by 0.05 e or more.", "A Bader charge is not an oxidation state: in a salt it's usually smaller, and in an alloy it also counts how the atoms share the space.", "Our own script averages the atoms' charges, and gives any maximum of the density on a bond between two like atoms of a non-metal or metalloid to those atoms.", "The remaining notes are on the crystal's structure and ground state.", "In our tests on oxides of divalent Mn or Ni, the gap in r²SCAN with a U was mostly too narrow, by up to 1.8 eV.", "r²SCAN+U can choose the wrong magnetic order, or give one to a crystal that really has none."], "caution": "The crystal's structure or ground state is in some doubt; see the notes after the results.", "values": {"mean_charges_e": {"K": 0.89, "Mn": 1.68, "V": 2.28, "O": -1.05}, "charges_of_unlike_sites_e": {"O1": -1.03, "O2": -1.02, "O3": -1.04, "O4": -1.15, "O5": -1.12, "O6": -0.93}, "mean_basin_volumes_Å3": {"K": 19.4, "Mn": 9.4, "V": 7.8, "O": 17.6}}, "structure": {"cell": {"a": 8.234, "b": 9.211, "c": 9.664, "beta": 123.28}, "sites": [["K", "4e", 0.2659, 0.2033, 0.4033], ["Mn", "2a", 0, 0, 0], ["V", "4e", 0.214, 0.7165, 0.8772], ["V", "4e", 0.4635, 0.5569, 0.2588], ["O", "4e", 0.0618, 0.622, 0.7088], ["O", "4e", 0.0792, 0.6783, 0.4132], ["O", "4e", 0.2964, 0.0757, 0.1361], ["O", "4e", 0.3621, 0.5929, 0.0419], ["O", "4e", 0.3702, 0.6793, 0.3429], ["O", "4e", 0.4077, 0.1095, 0.7705]], "relaxed_in": "r²SCAN+U (U = 1.7 eV on Mn and 1 eV on V)", "starting_structure": "a measured one from the Crystallography Open Database"}, "ground_state": {"method": "r²SCAN+U", "program": "our DFT code", "energy_above_hull_meV_per_atom": 0, "magnetic_order": "ferromagnetic", "kind_of_order_is_decided_in_this_method": false}, "notes_on_the_results": {"notes": ["The basins leave out 5% of the cell, where the density is under 0.001 electrons per bohr³.", "The remaining notes are on the crystal's structure and ground state.", "The magnetic order is undecided, since the lowest states are too close to rank with confidence.", "The gap depends on the order: in r²SCAN+U and on the same k-points, another state, with opposed spins and no net moment, has a gap that is 0.07 eV wider."]}, "run_times": {"this_property": ["Our DFT code, r²SCAN+U single point with Bader charges (38 atoms, 64 k-points, spin-polarised): 2.0 min on 16 vCPUs (AMD EPYC)."]}}